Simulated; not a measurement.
{"formula": "Ta4Al3", "space_group": "P6/mmm", "property": "relaxed structure and formation energy", "method": {"name": "r²SCAN", "program": "dft", "known_error": "On alloys and other crystals with few anions or none in our tests, it missed measured formation enthalpies by 0.05 eV per atom and volumes by 1.5% on average. Its competing phases and elements may have used any of our builds. Put on one zero, their energies agreed within 0.13 meV per atom in nine of ten, but about one magnetic run in fifty ended in another state."}, "notes": ["A learned potential took the relaxation's first steps, and DFT finished it. No distortion of lower symmetry was looked for, except any that an order of spins or orbitals brings, so the crystal may be unstable against one.", "The values with spin–orbit coupling rest on a further run, with no atom moved. All the others leave it out.", "The hull is built from a list of measured and predicted phases of these elements, in the same method. Most of those were relaxed by a learned potential and then loosely by DFT, which in a few left the potential's cell as it was.", "In our tests the cohesive energies of 22 transition metals missed by 0.4 eV per atom on average, and a compound carries its elements' errors in proportion.", "The states at the Fermi level are averaged over about 0.1 eV.", "A label such as Ta1 counts that element's sites, in the structure's order.", "The formation energy is relative to bcc Ta and fcc Al.", "Our list of phases has no other structure of this formula, so none was compared."], "values": {"formation_energy_eV_per_atom": -0.257, "energy_above_hull_meV_per_atom": 60, "cohesive_energy_eV_per_atom": 6.34, "band_gap_eV": 0.0, "states_at_fermi_level_per_eV_per_atom": 0.68, "unenhanced_sommerfeld_coefficient_mJ_per_K2_per_mol_of_atoms": 1.6, "density_g_per_cm3": 11.54, "volume_Å3_per_atom": 16.55, "magnetic_order": "none", "formation_energy_with_spin_orbit_eV_per_atom": -0.264, "band_gap_with_spin_orbit_eV": 0.0, "states_at_fermi_level_with_spin_orbit_per_eV_per_atom": 0.6, "dimensions_of_bonding": 3, "is_polar": false, "nearest_neighbours_Å": {"Ta–Ta": 2.46, "Al–Al": 2.56}, "neighbours": {"Ta1": "9 Ta (3 at 2.95 and 6 at 3.20 Å) and 6 Al at 2.95 Å", "Ta2": "8 Ta (1 at 2.46, 1 at 2.66 and 6 at 3.20 Å) and 6 Al at 2.88 Å", "Al": "4 Al at 2.56 Å and 8 Ta (4 at 2.88 and 4 at 2.95 Å) [icosahedron]"}, "lowest_mixture_of_other_formulas": [{"formula": "Ta2Al", "space_group": "P4_2/mnm", "share_of_atoms": 0.771, "formation_energy_eV_per_atom": -0.302, "structure_is_from": "the Materials Project"}, {"formula": "TaAl3", "space_group": "I4/mmm", "share_of_atoms": 0.229, "formation_energy_eV_per_atom": -0.369, "structure_is_from": "the Materials Project"}], "energy_above_that_mixture_meV_per_atom": 60}, "structure": {"cell": {"a": 5.113, "c": 5.117}, "sites": [["Ta", "2c", "1/3", "2/3", 0], ["Ta", "2e", 0, 0, 0.2405], ["Al", "3g", 0.5, 0, 0.5]], "relaxed_in": "r²SCAN", "before_relaxation": {"source": "a calculated one from the Alexandria database", "space_group": "P6/mmm", "cell": {"a": 5.127, "c": 5.161}, "sites": [["Ta", "2c", "1/3", "2/3", 0], ["Ta", "2e", 0, 0, 0.2407], ["Al", "3g", 0.5, 0, 0.5]]}}, "notes_on_the_results": {"notes": ["No lower state came from starting with parallel or opposed spins."]}, "run_times": {"relaxation_and_ground_state": ["The learned potential PET-MAD, first guess at the structure, which DFT may not use (7 atoms): 15 s on 4 vCPUs (Intel Xeon).", "r²SCAN single point, 14 runs: from 4 s (7 atoms, 7×7×7 k-mesh, light settings) to 39 s (14 atoms, 168 k-points, spin-polarised, light settings) on 4 vCPUs, summing to 2.4 min.", "r²SCAN relaxation (7 atoms, 8×8×8 k-mesh, 6 steps): 11 s on 4 vCPUs (Intel Xeon 6975P-C).", "r²SCAN single point with band energies (7 atoms, 8×8×8 k-mesh, bands at 171 k-points): 6 s on 4 vCPUs (Intel Xeon 6975P-C).", "r²SCAN single point with density of states (7 atoms, 6×6×6 k-mesh, 12×12×12 k-mesh for the density of states): 11 s on 4 vCPUs (Intel Xeon Platinum 8375C).", "r²SCAN+SOC single point with density of states (7 atoms, 6×6×6 k-mesh, 12×12×12 k-mesh for the density of states): 21 s on 4 vCPUs (Intel Xeon Platinum 8488C).", "Together these used 14 vCPU-minutes."]}}